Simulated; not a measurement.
{"formula": "Ni2IrPt3", "space_group": "Cmmm", "property": "Mössbauer parameters", "of": {"nucleus": "193Ir"}, "method": {"name": "r²SCAN", "program": "dft", "known_error": "These runs use the DFT code's usual PAW data, as the ground state did."}, "notes": ["The hyperfine field rests on the calculated magnetic order, leaves out its orbital and dipolar parts, which can be as large, and isn't given as a value. It has hardly been tested at this nucleus, and may be several times off.", "Spin–orbit coupling is left out, which can move the gradients at and beside Ir and Pt. In our tests it moved some heavy elements' by next to nothing, and Bi's in Bi₂Se₃ by over half.", "The gradients are those of the magnetic state, whose order, uneven filling of the orbitals or slight distortion can give a site a gradient or an asymmetry that the structure's symmetry forbids.", "The remaining notes are on the crystal's structure and ground state.", "r²SCAN can give a metal moments that are too large, or that the real one lacks, and can choose the wrong order."], "structure": {"cell": {"a": 3.839, "b": 11.511, "c": 7.423}, "sites": [["Ni", "2a", 0, 0, 0], ["Ni", "2d", 0, 0, 0.5], ["Ni", "4i", 0, 0.3332, 0], ["Ir", "4j", 0, 0.334, 0.5], ["Pt", "4l", 0, 0.5, 0.241], ["Pt", "8n", 0, 0.1655, 0.2401]], "relaxed_in": "r²SCAN", "starting_structure": "a calculated one from the Alexandria database"}, "values": {"sites": {"Ir": {"isomer_shift_mm_per_s": -0.39, "quadrupole_splitting_mm_per_s": 0.34, "Vzz_1e21_V_per_m2": 2.11, "asymmetry": 0.55, "Vzz_axis": "along a", "contact_hyperfine_field_T": null}}}, "ground_state": {"method": "r²SCAN", "program": "dft", "energy_above_hull_meV_per_atom": 77, "magnetic_order": "ferromagnetic"}, "notes_on_the_results": {"notes": ["The parameters are for atoms at rest. Velocities are for the γ ray of 73 keV. The splitting has the sign of eQVzz, for the ground level's tabulated quadrupole moment Q of +751 mb (Stone, IAEA, INDC(NDS)-0833, 2021).", "At Ir, a coarser mesh of k-points changes the quadrupole splitting by 0.02 mm/s.", "At Ir the calculation gives a contact hyperfine field of −42.9 T, counted as positive along the crystal's net spin moment.", "By Löwdin's projections in the DFT code, Ir's d orbitals hold 7.95 electrons, and dxy + dx²−y² − (dxz + dyz)/2 − dz² is 0.00, with z along the axis of Vzz. These counts move charge from anions to cations, so they compare only between sites with like neighbours, and to about 0.03 electron. A positive imbalance makes Vzz more positive, but uneven p orbitals, which aren't counted, often outweigh it.", "The isomer shift is against Ir metal, from the density at the nucleus by a straight line that is fitted to the measured shifts of 7 sites. So few sites make the known error itself unsure, and five of them are complex ions, which we calculated in salts of our own choice."]}, "run_times": {"this_property": ["r²SCAN single point with electric field gradients (12 atoms, 1,152 k-points, spin-polarised): 4.0 min on 16 vCPUs (Intel Xeon).", "r²SCAN single point with electric field gradients on a coarser k-mesh as a check (12 atoms, 540 k-points, spin-polarised): 60 s on 16 vCPUs (Intel Xeon).", "r²SCAN single point (12 atoms, 540 k-points, spin-polarised): 1.7 min on 16 vCPUs (Intel Xeon).", "Together these used 1.8 vCPU-hours."]}}